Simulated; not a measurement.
{"formula": "Mo3S4", "space_group": "R-3", "property": "core-level shift in X-ray photoemission", "of": {"line": "S 2p", "reference": "2H-TaS₂, in space group 194"}, "method": {"name": "r²SCAN without spin–orbit coupling, with a core electron lifted to the Fermi level on one atom in a supercell of 28 atoms, and the valence electrons relaxed (ΔSCF). Our own script subtracts the reference crystal's result", "program": "VASP 6.6.1", "known_error": "In our tests on 43 lines of metals it missed the measured shifts by 0.3 eV on average, and Pd's and Pt's in intermetallics were about 0.6 too high."}, "notes": ["The sites of S are numbered as the structure lists them, and a value without a site is the mean over its atoms.", "A positive shift is a higher binding energy than the reference's. The initial-state part is from the level's depth in the ground state, and the screening part is positive where the hole is screened less well than in the reference. Satellites, vibrations and surfaces are left out.", "The level's depth is from the crystal's own cell, and the screening part from two runs of the supercell with the same settings, with the hole and without. There the hole's atom is a species of its own, and the others may have softer PAW files.", "The reference was calculated at its measured structure."], "caution": "The crystal's structure or ground state is in some doubt; see the notes after the results.", "values": {"binding_energy_from_the_fermi_level_eV": 161.44, "binding_energy_shift_eV": 0.63, "initial_state_part_eV": 0.76, "screening_part_eV": -0.13, "binding_energy_from_the_fermi_level_by_site_eV": {"S1": 160.87, "S2": 161.63}, "binding_energy_shift_by_site_eV": {"S1": 0.06, "S2": 0.82}, "initial_state_part_by_site_eV": {"S1": 0.18, "S2": 0.95}, "screening_part_by_site_eV": {"S1": -0.12, "S2": -0.13}, "counted_from": "the Fermi level", "reference_counted_from": "the Fermi level"}, "structure": {"cell": {"a": 9.243, "c": 10.955}, "sites": [["Mo", "18f", 0.0137, 0.1743, 0.3896], ["S", "6c", 0, 0, 0.2206], ["S", "18f", 0.019, 0.3785, 0.2476]], "relaxed_in": "r²SCAN", "starting_structure": "a measured one from the Crystallography Open Database"}, "ground_state": {"method": "r²SCAN", "program": "our DFT code", "energy_above_hull_meV_per_atom": 51, "magnetic_order": "none"}, "notes_on_the_results": {"notes": ["The remaining notes are on the crystal's structure and ground state.", "Only estimates put some other structures of this formula higher, so one may still be lower. They rest on stored DFT results in our DFT code's r²SCAN+rVV10, shifted by a fit to the scale of our DFT code's r²SCAN. Only the shift depends on structures that a learned potential relaxed."]}, "run_times": {"this_property": ["VASP, r²SCAN ground state with its core levels, 2 runs: 26 s (6 atoms, 900 k-points) and 2.8 min (14 atoms, 324 k-points) on 16 vCPUs.", "VASP, r²SCAN ΔSCF core-level binding energy from a ground state and a core-hole run, 3 runs: from 3.9 min (28 atoms, 50 k-points) to 13 min (54 atoms, 48 k-points) on 16 vCPUs, summing to 24 min.", "Together these used 7.1 vCPU-hours.", "Its runs, timed or not, include those on its reference."]}}